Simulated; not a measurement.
{"formula": "Ca2B2O5", "space_group": "P2_12_12_1", "property": "Seebeck coefficient against doping and temperature", "of": {"carriers": "electrons"}, "method": {"name": "Boltzmann equation at a constant relaxation time, on r²SCAN's bands with spin–orbit coupling", "program": "The DFT code and BoltzTraP2 26.3.1", "known_error": "In our only tests with gaps over 1 eV in r²SCAN, on three oxides and TiCoSb, whose gaps reach 2.2 eV, it fell short of all 14 measured coefficients, typically by a third. Our checks add no k-points between the lines that a note describes, so a value can occasionally be off by several times what they show, above all where many bands cross near an edge, as in a supercell."}, "notes": ["Each mass is that of one parabolic band with as many electrons and the same conductivity or Seebeck coefficient.", "The values without an axis are for grains of all orientations side by side.", "While one sign of carrier conducts, the coefficient depends on how the relaxation time changes with energy, and not on its length. The second set of values has scattering in proportion to the density of states, which in doped crystals missed measurements by more, nearly always falling short, and sometimes had the wrong sign.", "The highest power factor is sought among the dopings of 10¹⁷ to 10²¹ per cm³ that give the coefficient the carriers' own sign, and leave the Fermi level within 0.5 eV of the gap.", "Doping only moves the Fermi level in the static crystal's bands, which is crude at 10²¹ per cm³. Phonon drag and polarons are left out, and whether the crystal can be so doped or so heated isn't calculated.", "The remaining notes are on the crystal's structure and ground state.", "The gap in r²SCAN is typically 20 to 30% too narrow, by our tests."], "values": {"net_doping_per_cm3": [1e+18, 1e+19, 1e+20, 1e+21], "seebeck_coefficient_microvolt_per_K": {"300 K": [-417, -225, -76, null], "600 K": [-507, -311, -134, null], "900 K": [-560, -363, -176, null]}, "seebeck_coefficient_with_scattering_by_density_of_states_microvolt_per_K": {"300 K": [-371, -183, -49, null], "600 K": [-459, -264, -94, null], "900 K": [-508, -312, -129, null]}, "seebeck_coefficient_by_axis_microvolt_per_K": {"a": {"300 K": [-417, -225, -76, null], "600 K": [-509, -313, -137, null], "900 K": [-565, -368, -183, null]}, "b": {"300 K": [-416, -224, -74, null], "600 K": [-505, -309, -131, null], "900 K": [-555, -358, -170, null]}, "c": {"300 K": [-418, -226, null, null], "600 K": [null, null, null, null], "900 K": [null, null, null, null]}}, "conductivity_over_relaxation_time_1e18_per_ohm_m_s": {"300 K": [0.051, 0.51, 4.9, null], "600 K": [0.05, 0.49, 4.8, null], "900 K": [0.048, 0.47, 4.6, null]}, "conductivity_over_relaxation_time_by_axis_1e18_per_ohm_m_s": {"a": {"300 K": [0.064, 0.64, 6.2, null], "600 K": [0.063, 0.62, 6.1, null], "900 K": [0.061, 0.61, 5.9, null]}, "b": {"300 K": [0.046, 0.46, 4.4, null], "600 K": [0.044, 0.44, 4.2, null], "900 K": [0.042, 0.42, 4.0, null]}, "c": {"300 K": [0.043, 0.43, null, null], "600 K": [null, null, null, null], "900 K": [null, null, null, null]}}, "fermi_level_above_the_conduction_band_bottom_eV": {"300 K": [-0.06, 0.01, 0.14, null], "600 K": [-0.17, -0.05, 0.12, null], "900 K": [-0.31, -0.13, 0.09, null]}, "conductivity_mass_in_electron_masses": {"300 K": [0.55, 0.55, 0.57, null], "600 K": [0.57, 0.57, 0.59, null], "900 K": [0.59, 0.59, 0.61, null]}, "seebeck_mass_in_electron_masses": {"300 K": [0.55, 0.55, 0.56, null], "600 K": [0.56, 0.56, 0.56, null], "900 K": [0.56, 0.56, 0.56, null]}, "highest_power_factor_over_relaxation_time_1e10_W_per_m_K2_s": {"300 K": 3.2, "600 K": 8.6, "900 K": 15}, "doping_at_that_power_factor_per_cm3": {"300 K": 4e+19, "600 K": 9e+19, "900 K": 2e+20}, "seebeck_coefficient_at_that_power_factor_microvolt_per_K": {"300 K": -128, "600 K": -139, "900 K": -146}, "gap_of_these_bands_eV": 5.4}, "structure": {"cell": {"a": 3.545, "b": 6.342, "c": 19.217}, "sites": [["Ca", "4a", 0.2045, 0.1988, 0.2893], ["Ca", "4a", 0.2027, 0.058, 0.5619], ["B", "4a", 0.1439, 0.4984, 0.5825], ["B", "4a", 0.1845, 0.2841, 0.8437], ["O", "4a", 0.0019, 0.2019, 0.9039], ["O", "4a", 0.1879, 0.5154, 0.3523], ["O", "4a", 0.2007, 0.4422, 0.5153], ["O", "4a", 0.2072, 0.3596, 0.635], ["O", "4a", 0.2094, 0.1745, 0.7832]], "relaxed_in": "r²SCAN", "starting_structure": "a measured one from the Crystallography Open Database"}, "ground_state": {"method": "r²SCAN", "program": "dft", "energy_above_hull_meV_per_atom": 0, "magnetic_order": "none"}, "notes_on_the_results": {"notes": ["The bands have a gap of 5.40 eV, against a gap of 5.40 eV without spin–orbit coupling.", "The sums count the calculated bands' states within 1.2 eV of the band edges, with BoltzTraP2's limit on the Fermi function's argument (fd._FD_XMAX) set to 60. For the second set, our script finds the mean squared velocity at each energy in bins of 0.005 meV, on up to eight randomly shifted k-meshes.", "BoltzTraP2 interpolated the bands from 531 k-points that symmetry leaves distinct, and misses further points near the edges by about 1 meV. The crystal's lattice planes lie up to 19.2 Å apart, so each k-point near a band edge was put on a line of 16 across the zone, at right angles to those planes. As a check, the sums were repeated with lines of half as many, and with a Fourier series that is smoother from one line to the next, each time with other random shifts. That changes the given tables of Seebeck coefficients and conductivities by 4% or less, with a coefficient's size taken as at least 86 μV/K and at most 500. Any that it changes by over 5%, or doesn't give, is null, as is an axis's coefficient wherever its conductivity is. So is any mass or power factor that rests on one, or itself changes by over 10%, or whose best doping isn't settled.", "A Seebeck coefficient is also null where the Fermi level would lie over 0.5 eV beyond the gap, which wasn't calculated."]}, "run_times": {"this_property": ["r²SCAN+SOC single point with band energies, 3 runs (36 atoms, 24 k-points): from 63 s (bands at 30 k-points) to 1.8 min (bands at 63 k-points) on 16 vCPUs (AMD EPYC), summing to 4.3 min.", "r²SCAN+SOC single point with band energies, 3 runs (36 atoms, 24 k-points): from 4.2 min to 9.0 min (both of those: bands at 147 k-points) on 16 vCPUs (Intel Xeon), summing to 19 min.", "BoltzTraP2, band interpolation and Boltzmann transport, 3 runs (36 atoms, 50 bands): from 36 s (295 irreducible k-points) to 88 s (531 irreducible k-points) on 4 vCPUs (Intel Xeon), summing to 3.3 min.", "Together these used 6.5 vCPU-hours."]}}